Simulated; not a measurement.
{"formula": "Ca3Sn2N2", "space_group": "P2_1/m", "property": "band gap", "method": {"name": "HSE06, without phonons or spin–orbit coupling, but for the values that name the coupling", "program": "dft", "known_error": "In our tests HSE06 closed several narrow gaps, of up to 0.3 eV, and an optical one of 0.75 eV. A zero can also be false where the real crystal has a lower symmetry."}, "notes": ["The calculation keeps the crystal's symmetry, so it could miss a gap that needs orbitals or charges to order, or atoms to pair."], "structure": {"cell": {"a": 9, "b": 3.731, "c": 9.53, "beta": 110.16}, "sites": [["Ca", "2e", 0.0026, 0.25, 0.1586], ["Ca", "2e", 0.651, 0.25, 0.8609], ["Ca", "2e", 0.8445, 0.25, 0.4503], ["Sn", "2e", 0.2851, 0.25, 0.8473], ["Sn", "2e", 0.3852, 0.25, 0.4318], ["N", "2e", 0.0664, 0.25, 0.6686], ["N", "2e", 0.1792, 0.25, 0.0172]], "relaxed_in": "r²SCAN", "starting_structure": "a guess, made by putting other elements into a known structure and scaling its cell"}, "values": {"band_gap_eV": 0.0, "band_gap_with_spin_orbit_eV": 0.0}, "ground_state": {"method": "r²SCAN", "program": "dft", "energy_above_hull_meV_per_atom": 48, "band_gap_eV": 0.0, "band_gap_with_spin_orbit_eV": 0.0, "magnetic_order": "none"}, "notes_on_the_results": {"notes": ["When HSE06 is made self-consistent with spin–orbit coupling, there is still no gap."]}, "run_times": {"this_property": ["HSE06 single point with band energies (14 atoms, 63 k-points, bands at 13 k-points): 66 s on 16 vCPUs (Intel Xeon).", "r²SCAN+SOC single point with band energies (14 atoms, 100 k-points, with a search for the band edges over many further k-points): 36 s on 16 vCPUs (Intel Xeon).", "HSE06+SOC single point with band energies (14 atoms, 63 k-points, bands at 3 k-points): 5.5 min on 32 vCPUs (Intel Xeon).", "Together these used 3.4 vCPU-hours."]}}